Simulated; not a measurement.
{"formula": "Mg2Ni3Rh", "space_group": "R-3m", "property": "Bader charges", "method": {"name": "r²SCAN, with Bader's analysis of the density", "program": "our DFT code", "known_error": "In our tests on over 100 crystals, our DFT code's and VASP's mean charges of an element differed by 0.01 e in the median, and by about 0.3 e at most, in perchlorates, where our DFT code's match a calculation with all the electrons."}, "notes": ["A Bader charge is not an oxidation state: in a salt it's usually smaller, and in an alloy it also counts how the atoms share the space.", "Our own script averages the atoms' charges, and gives any maximum of the density on a bond between two like atoms of a non-metal or metalloid to those atoms.", "Electrons between the atoms, as in an electride, count as an atom's unless the density has a maximum there."], "caution": "The crystal's structure or ground state is in some doubt; see the notes after the results.", "values": {"mean_charges_e": {"Mg": 1.61, "Ni": -0.6, "Rh": -1.43}, "mean_basin_volumes_Å3": {"Mg": 5.7, "Ni": 15.7, "Rh": 22.7}}, "structure": {"cell": {"a": 4.774, "c": 12.324}, "sites": [["Mg", "6c", 0, 0, 0.3762], ["Ni", "9d", 0.5, 0, 0.5], ["Rh", "3a", 0, 0, 0]], "relaxed_in": "r²SCAN", "starting_structure": "a calculated one from the Alexandria database"}, "ground_state": {"method": "r²SCAN", "program": "our DFT code", "energy_above_hull_meV_per_atom": 29, "magnetic_order": "ferromagnetic", "kind_of_order_is_decided_in_this_method": false}, "notes_on_the_results": {"notes": ["The remaining notes are on the crystal's structure and ground state.", "The crystal lies 29 meV per atom above another structure of this formula, one built by analogy with a form of Mg₂Ni₃Al, in space group P6_3/mmc.", "The magnetic order is undecided, since the lowest states are too close to rank with confidence. DFT often gives a metal weak moments that the real one lacks, so this one's may not be real."]}, "run_times": {"this_property": ["Our DFT code, r²SCAN single point with Bader charges (6 atoms, 11×11×11 k-mesh, spin-polarised): 2.0 min on 4 vCPUs (AMD EPYC)."]}}